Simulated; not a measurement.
{"formula": "AuIn2", "space_group": "Fm-3m", "property": "sound speeds, the Debye temperature, and rough estimates of the thermal conductivity", "method": {"name": "Christoffel's equation for sound, starting from the crystal as relaxed in vdW-DF3-opt2", "program": "VASP 6.6.1", "run_in": "vdW-DF3-opt2", "by_quantity": ["Debye temperature, longitudinal speed of sound, transverse speed of sound: vdW-DF3-opt2, from the elastic constants"], "in_general": "The elastic constants, from strained cells in the ground state's own method, give the speeds and the Debye temperature. Cahill's model gives the conductivity of a glass, and Slack's formula a rough one for the crystal, with no scattering calculated and the anharmonicity guessed from Poisson's ratio. In our test on 51 measured crystals, with r²SCAN's elastic constants, Slack's was typically off by a factor of 2.6, either way. The ground state's own program gives the stresses. Our own scripts fit the elastic constants to them, and apply the published formulas."}, "values": {"longitudinal_sound_speed_of_a_polycrystal_in_km/s": 2.93, "shear_sound_speed_of_a_polycrystal_in_km/s": 1.36, "Debye_mean_of_the_sound_speeds_in_km/s": 1.54, "highest_sound_speed_in_any_direction_in_km/s": 2.95, "lowest_sound_speed_in_any_direction_in_km/s": 1.32, "acoustic_impedance_of_a_polycrystal_in_MRayl": 28.6, "Debye_temperature_from_the_elastic_constants_in_K": 158, "least_lattice_thermal_conductivity_at_300_K_by_Cahill's_model_in_W/(m_K)": 0.37, "lattice_thermal_conductivity_at_300_K_by_Slack's_formula_in_W/(m_K)": null}, "structure": {"cell": {"a": 6.626}, "sites": [["Au", "4a", 0, 0, 0], ["In", "8c", 0.25, 0.25, 0.25]], "relaxed_in": "vdW-DF3-opt2", "starting_structure": "a measured one from the Crystallography Open Database"}, "notes_on_the_results": {"notes": ["Sound, from the elastic constants by VASP's vdW-DF3-opt2: in a polycrystal 2.93 km/s lengthwise and 1.36 in shear, from a bulk modulus of 59.5 GPa, a shear modulus of 18.1 GPa and a density of 9.74 g/cm³. Its acoustic impedance is 28.6 MRayl.", "The three waves' speeds in km/s are 2.90, 1.40 and 1.40 along a. Over all directions they range from 1.32 to 2.95.", "Debye temperature: 158 K, from a mean speed of 1.54 km/s, which is over the single crystal's directions and weights the slowest waves most.", "Cahill's model gives 0.37 W/(m K) at 300 K for the conductivity that its lattice would have as a glass, which is roughly the least that it could have.", "In vdW-DF3-opt2 it is a metal, whose electrons carry and scatter heat, so Slack's estimate is left out."]}, "run_times": {"this_calculation": ["The learned potential PET-OMat, finite-difference Hessian to precondition DFT's relaxation, 2 runs (3 atoms): 13 to 14 s each on 4 vCPUs (Intel Xeon).", "VASP, vdW-DF3-opt2 relaxation in a fixed cell for the elastic constants, 2 runs (3 atoms, 16×16×16 k-mesh): 5.4 min (2 steps) and 7.0 min (3 steps) on 16 vCPUs (Intel Xeon).", "Together these used 3.3 vCPU-hours."]}}